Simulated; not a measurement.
{"formula": "ScTiFe4", "space_group": "F-43m", "property": "relaxed structure and formation energy", "method": {"name": "r²SCAN", "program": "dft", "known_error": "On magnetic metals in our tests, it missed measured formation enthalpies by 0.08 eV per atom and volumes by 2% on average. Its competing phases and elements may have used one too. Put on one zero, their energies agreed within 0.13 meV per atom in nine of ten, but about one magnetic run in fifty ended in another state."}, "notes": ["A learned potential took the relaxation's first steps, and DFT finished it. No distortion of lower symmetry was looked for, except any that an order of spins or orbitals brings, so the crystal may be unstable against one.", "The hull is built from a list of measured and predicted phases of these elements, in the same method. Most of those were relaxed by a learned potential and then loosely by DFT, which in a few left the potential's cell as it was.", "In our tests the cohesive energies of 22 transition metals missed by 0.4 eV per atom on average, and a compound carries its elements' errors in proportion.", "The states at the Fermi level are averaged over about 0.1 eV.", "The formation energy is relative to hcp Sc (ferromagnetic in r²SCAN, unlike the real metal; the moments lower that metal by about 40 meV per Sc atom), ω-Ti (lower in r²SCAN than its usual form) and ferromagnetic bcc Fe.", "Our list of phases has no other structure of this formula, so none was compared.", "r²SCAN puts the magnetic metals Cr, Fe and Co too low in energy beside many of their compounds, so one that has been made can seem unstable, most of all where that element is among its competing phases. In our tests, the formation energies of CoSb, Co₂P, Zr₂Co, HfCo₂, FeGe, FeSi and Cr₃Si lay about 0.1 to 0.2 eV per atom above measured ones, but those of Pt's alloys with Cr or Fe (CrPt₃, FePt, FePt₃ and Fe₃Pt) lay about as far below.", "r²SCAN can give a metal moments that are too large, or that the real one lacks, and can choose the wrong order."], "structure": {"cell": {"a": 6.947}, "sites": [["Sc", "4a", 0, 0, 0], ["Ti", "4c", 0.25, 0.25, 0.25], ["Fe", "16e", 0.6251, 0.6251, 0.6251]], "relaxed_in": "r²SCAN", "before_relaxation": {"source": "a calculated one from the Alexandria database", "space_group": "F-43m", "cell": {"a": 6.878}, "sites": [["Sc", "4a", 0, 0, 0], ["Ti", "4c", 0.25, 0.25, 0.25], ["Fe", "16e", 0.6248, 0.6248, 0.6248]]}}, "values": {"formation_energy_eV_per_atom": -0.215, "energy_above_hull_meV_per_atom": 0, "cohesive_energy_eV_per_atom": 4.78, "band_gap_eV": 0.0, "states_at_fermi_level_per_eV_per_atom": 0.41, "unenhanced_sommerfeld_coefficient_mJ_per_K2_per_mol_of_atoms": 0.96, "density_g_per_cm3": 6.27, "volume_Å3_per_atom": 13.97, "magnetic_order": "ferrimagnetic", "kind_of_order_is_decided_in_this_method": true, "net_moment_μB_per_formula_unit": 6.83, "dimensions_of_bonding": 3, "is_polar": false, "nearest_neighbours_Å": {"Fe–Fe": 2.45, "Sc–Fe": 2.88, "Ti–Fe": 2.88}, "neighbours": {"Sc": "12 Fe at 2.88 Å and 4 Ti at 3.01 Å", "Ti": "12 Fe at 2.88 Å and 4 Sc at 3.01 Å", "Fe": "6 Fe (3 at 2.45 and 3 at 2.46 Å), 3 Sc at 2.88 Å and 3 Ti at 2.88 Å [icosahedron]"}, "lowest_mixture_of_other_formulas": [{"formula": "Sc3TiFe8", "space_group": "R3m", "share_of_atoms": 0.5, "formation_energy_eV_per_atom": -0.198, "structure_is_from": "Alexandria"}, {"formula": "ScTi3Fe8", "space_group": "R3m", "share_of_atoms": 0.5, "formation_energy_eV_per_atom": -0.216, "structure_is_by_analogy": true}], "energy_above_that_mixture_meV_per_atom": -8}, "notes_on_the_results": {"notes": ["The relaxed crystal is itself among the listed phases, one built by analogy with a form of ScZrFe₄."]}, "run_times": {"relaxation_and_ground_state": ["The learned potential PET-OMat, first guess at the structure, which DFT may not use (6 atoms): 10 s on 4 vCPUs (AMD EPYC).", "r²SCAN single point, 6 runs (spin-polarised): from 12 s (6 atoms, 5×5×5 k-mesh) to 51 s (6 atoms, 8×8×8 k-mesh, light settings) on 4 vCPUs (AMD EPYC), summing to 3.4 min.", "r²SCAN single point (12 atoms, 256 k-points, spin-polarised, light settings): 39 s on 16 vCPUs (AMD EPYC).", "r²SCAN relaxation (6 atoms, 8×8×8 k-mesh, spin-polarised, 6 steps): 22 s on 4 vCPUs (AMD EPYC).", "r²SCAN relaxation, 2 runs (12 atoms, 216 k-points, spin-polarised): 23 s (2 steps) and 75 s (9 steps) on 16 vCPUs (AMD EPYC).", "r²SCAN single point, 7 runs: from 7 s (6 atoms, 8×8×8 k-mesh, light settings) to 31 s (6 atoms, 8×8×8 k-mesh, spin-polarised, light settings) on 4 vCPUs (AMD EPYC), summing to 1.9 min.", "r²SCAN single point, 2 runs (12 atoms, spin-polarised): 12 s (256 k-points, light settings) and 34 s (500 k-points) on 16 vCPUs (AMD EPYC).", "r²SCAN single point with band energies (6 atoms, 1,024 k-points, bands at 108 k-points, spin-polarised): 25 s on 4 vCPUs (AMD EPYC).", "Together these used 74 vCPU-minutes."]}}